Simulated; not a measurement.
{"formula": "Pd5Cu5B2", "space_group": "F-43m", "property": "relaxed structure and formation energy", "method": {"name": "r²SCAN", "program": "dft", "known_error": "On alloys and other crystals with few anions or none in our tests, it missed measured formation enthalpies by 0.05 eV per atom and volumes by 1.5% on average. Its competing phases and elements may have used one too. Put on one zero, their energies agreed within 0.13 meV per atom in nine of ten, but about one magnetic run in fifty ended in another state."}, "notes": ["A learned potential took the relaxation's first steps, and DFT finished it. No distortion of lower symmetry was looked for, except any that an order of spins or orbitals brings, so the crystal may be unstable against one.", "The hull is built from a list of measured and predicted phases of these elements, in the same method. Most of those were relaxed by a learned potential and then loosely by DFT, which in a few left the potential's cell as it was.", "In our tests the cohesive energies of 22 transition metals missed by 0.4 eV per atom on average, and a compound carries its elements' errors in proportion.", "The states at the Fermi level are averaged over about 0.1 eV.", "A label such as Pd1 counts that element's sites, in the structure's order.", "Our list of phases has no other structure of this formula, so none was compared."], "values": {"formation_energy_eV_per_atom": -0.157, "energy_above_hull_meV_per_atom": 27, "cohesive_energy_eV_per_atom": 4.52, "band_gap_eV": 0.0, "states_at_fermi_level_per_eV_per_atom": 0.29, "unenhanced_sommerfeld_coefficient_mJ_per_K2_per_mol_of_atoms": 0.68, "density_g_per_cm3": 9.95, "volume_Å3_per_atom": 12.12, "magnetic_order": "none", "dimensions_of_bonding": 3, "is_polar": false, "nearest_neighbours_Å": {"Pd–B": 2.14, "Cu–Cu": 2.48}, "neighbours": {"Pd1": "3 B at 2.19 Å, 6 Cu (3 at 2.72 and 3 at 2.81 Å) and 6 Pd (3 at 2.80 and 3 at 2.83 Å)", "Pd2": "2 B at 2.14 Å (148° apart), 6 Cu (2 at 2.65 and 4 at 2.81 Å) and 6 Pd (2 at 2.80 and 4 at 2.89 Å)", "Cu1": "6 Cu at 2.48 Å and 6 Pd (3 at 2.65 and 3 at 2.72 Å) [icosahedron]", "Cu2": "6 Cu (2 at 2.48 and 4 at 2.58 Å), 2 B at 2.80 Å and 6 Pd at 2.81 Å", "B": "6 Pd (3 at 2.14 and 3 at 2.19 Å) and 3 Cu at 2.80 Å"}, "lowest_mixture_of_other_formulas": [{"formula": "Pd3Cu3B", "space_group": "Fd-3m", "share_of_atoms": 0.972, "formation_energy_eV_per_atom": -0.189}, {"formula": "B", "share_of_atoms": 0.028}], "energy_above_that_mixture_meV_per_atom": 27}, "measured": ["Measured at an unlisted temperature: a = 10.527 Å (Sologub et al., Dalton Transactions, 2016; COD 7038302). The relaxed volume is 0.3% smaller. In the measured cell, the relaxed fractional coordinates put every atom within 0.04 Å of its measured place.", "Measured: volume 12.15 Å³/atom (293 K, diffraction)."], "structure": {"cell": {"a": 10.517}, "sites": [["Pd", "16e", 0.1549, 0.1549, 0.1549], ["Pd", "24f", 0.3055, 0, 0], ["Cu", "16e", 0.9167, 0.9167, 0.9167], ["Cu", "24g", 0.5763, 0.25, 0.25], ["B", "16e", 0.362, 0.362, 0.362]], "relaxed_in": "r²SCAN", "before_relaxation": {"source": "a measured one from the Crystallography Open Database", "space_group": "F-43m", "cell": {"a": 10.527}, "sites": [["Pd", "16e", 0.1547, 0.1547, 0.1547], ["Pd", "24f", 0.308, 0, 0], ["Cu", "16e", 0.9167, 0.9167, 0.9167], ["Cu", "24g", 0.5727, 0.25, 0.25], ["B", "16e", 0.3619, 0.3619, 0.3619]]}}, "notes_on_the_results": {"notes": ["The formation energy is relative to fcc Pd (ferromagnetic in r²SCAN, unlike the real metal; the moments lower it by about 10 meV per atom), fcc Cu and α-rhombohedral B.", "The relaxed crystal is itself among the listed phases, and the Materials Project or the COD lists a sample in its space group.", "No lower state came from starting with parallel spins."]}, "run_times": {"relaxation_and_ground_state": ["r²SCAN single point, 5 runs (24 atoms): from 22 s (3×3×3 k-mesh, spin-polarised) to 54 s (7×7×7 k-mesh) on 4 vCPUs (AMD EPYC), summing to 3.1 min.", "r²SCAN relaxation (24 atoms, 5×5×5 k-mesh, 4 steps): 15 s on 16 vCPUs (AMD EPYC).", "r²SCAN single point with band energies (24 atoms, 6×6×6 k-mesh, bands at 47 k-points): 26 s on 16 vCPUs (AMD EPYC).", "Together these used 23 vCPU-minutes."]}}